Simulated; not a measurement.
{"formula": "SrAg5F8", "space_group": "I-4m2", "property": "magnetic ground state among collinear orders", "method": {"name": "r²SCAN", "program": "dft", "known_error": "On insulators without a U in our tests, it told rightly whether a magnet has a net moment or is an antiferromagnet in 124 of 135, missed measured ordered moments by 0.4 μB on average, and gave an order to 9 of 22 that really have none. Its competing phases and elements may have used any of our builds. Put on one zero, their energies agreed within 0.13 meV per atom in nine of ten, but about one magnetic run in fifty ended in another state."}, "notes": ["The moments are spins alone, and a site's is that within a sphere whose radius is about 0.4 of its atom's shortest bond.", "A label such as Ag1 counts that element's sites, in the structure's order."], "caution": "Some of these results are doubtful; see the notes after them.", "values": {"magnetic_order": "antiferromagnetic", "kind_of_order_is_decided_in_this_method": true, "net_moment_μB_per_formula_unit": 0.0, "site_moments_μB": {"Ag1": [0.39, -0.39], "F2": [0.07, -0.07]}, "list_of_orders": [{"order": "the ground state's order (spins opposed in half of the Ag1–Ag1 pairs at 6.48 Å and all at 7.26 Å)", "energy_meV_per_magnetic_atom": -12.6}, {"order": "spins opposed in half of the Ag1–Ag1 pairs at 6.48 Å and half at 7.26 Å", "energy_meV_per_magnetic_atom": -3.3}, {"order": "parallel spins", "energy_meV_per_magnetic_atom": 0}, {"order": "spins opposed in all of the Ag1–Ag1 pairs at 6.48 Å and none at 7.26 Å", "energy_meV_per_magnetic_atom": 4.9}]}, "structure": {"cell": {"a": 7.262, "c": 7.909}, "sites": [["Ag", "2a", 0, 0, 0], ["Ag", "8i", 0.2609, 0, 0.3591], ["Sr", "2c", 0, 0.5, 0.25], ["F", "8i", 0.1857, 0, 0.6694], ["F", "8i", 0.2999, 0, 0.0279]], "relaxed_in": "r²SCAN", "starting_structure": "a calculated one from the Alexandria database"}, "ground_state": {"method": "r²SCAN", "program": "dft", "energy_above_hull_meV_per_atom": 42}, "notes_on_the_results": {"notes": ["By their coarse meshes of k-points, the list's energies can be several meV off.", "Another structure of this formula, one from Alexandria in space group I-4, lies 10 meV per atom below the crystal.", "Spins are opposed in half of the Ag1–Ag1 pairs at 6.48 Å and in all at 7.26 Å. The spins form alternating (110) layers, 5.1 Å apart.", "This is the lowest state found from 13 collinear starts. The list's distances and energies, per magnetic atom, are from rougher runs with fewer k-points, on the structure relaxed from parallel spins. With the full k-points, and relaxed only where that promised a gain, this state lies 13.0 meV per magnetic atom below parallel spins. Relaxing this order promised next to no gain, so its structure is the one to which the parallel start relaxed. The list leaves out the state without moments, which lies at +68. The atoms that count as magnetic here are 1/5 of the Ag.", "Without a U, the gap in r²SCAN of a compound with moments on an open d shell can be several times too narrow."]}}